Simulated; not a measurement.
{"formula": "C6H3OP", "space_group": "Pnma", "property": "orbital make-up of the electronic states", "method": {"name": "r²SCAN+rVV10, with Löwdin's projections of the states", "program": "our DFT code", "known_error": "In our tests on 61 crystals, our DFT code and VASP agreed within 0.05 eV on a centre and 1 point on a share nine times in ten, but another choice of orbitals often changes a share by 10 to 60% of itself, and typically moves a centre by 0.1 eV, or by 0.3 for an early metal's d and 0.7 for a metal's p."}, "notes": ["Our DFT code projects the states on free atoms' orbitals, made orthogonal by Löwdin's method, and our own script averages over energy, so counts and shares are approximate.", "A shell's centre is the mean energy of the middle 80% of its filled states, over all its element's atoms, and its marks are the means around their 10% and 90% points. Its count includes its share of the bonds, so a formally empty shell has one too.", "What a shell has below the lowest energy that is counted, as in the 2s bands of N, O and F, is left out, so its count can be short.", "Energies are from the valence-band top, and states are counted down to −12 eV. A shell may have gaps between its marks, so its centre is a mean and needn't be a level. Weight in a distant band can pull a mark far out, and the centre too.", "The shares of the highest filled and the lowest empty state are means over any states that are degenerate with them. Those within 0.3 eV can differ, since a flatter band nearby can outweigh that state.", "The rest of the states lies in shells that aren't named, such as most elements' outer s, or in no orbital, as between the atoms.", "The remaining notes are on the crystal's structure and ground state.", "In a crystal of molecules, the gap in r²SCAN+rVV10 was typically 35 to 45% narrower than by G₀W₀ in our tests."], "values": {"filled_shells": {"C 2p": {"electrons_per_atom": 3.0, "centre_eV": -2.67, "lower_mark_eV": -8.1, "upper_mark_eV": -0.3}, "H 1s": {"electrons_per_atom": 0.7, "centre_eV": -6.95, "lower_mark_eV": -8.6, "upper_mark_eV": -5.7}, "P 3p": {"electrons_per_atom": 1.8, "centre_eV": -6.46, "lower_mark_eV": -8.5, "upper_mark_eV": -4.2}, "O 2p": {"electrons_per_atom": 4.9, "centre_eV": -2.05, "lower_mark_eV": -4.7, "upper_mark_eV": -0.6}}, "shares_within_0.3_eV_of_the_valence_band_top_percent": {"C 2p": 89, "O 2p": 10, "the rest": 1}, "shares_within_0.3_eV_of_the_conduction_band_bottom_percent": {"C 2p": 68, "P 3p": 14, "O 2p": 4, "the rest": 13}, "shares_of_the_highest_filled_state_percent": {"C 2p": 89, "O 2p": 10}, "shares_of_the_lowest_empty_state_percent": {"C 2p": 69, "P 3p": 14, "O 2p": 4, "the rest": 13}}, "structure": {"cell": {"a": 6.759, "b": 9.63, "c": 9.12}, "sites": [["C", "4c", 0.1338, 0.25, 0.4749], ["C", "4c", 0.3086, 0.25, 0.5016], ["C", "8d", 0.11, 0.1078, 0.859], ["C", "8d", 0.1605, 0.0114, 0.783], ["H", "4c", -0.0216, 0.25, 0.4496], ["H", "8d", 0.2082, 0.5748, 0.7169], ["P", "4c", 0.0621, 0.25, 0.9698], ["O", "4c", 0.1815, 0.25, 0.1071]], "relaxed_in": "r²SCAN+rVV10", "starting_structure": "a measured one from the Crystallography Open Database"}, "ground_state": {"method": "r²SCAN+rVV10", "program": "our DFT code", "energy_above_hull_meV_per_atom": 800, "magnetic_order": "none"}, "notes_on_the_results": {"notes": ["The remaining notes are on the crystal's structure and ground state.", "Its volume ends 5% smaller than in the measured structure from which it began. The calculation leaves out thermal and zero-point expansion."]}, "run_times": {"this_property": ["Our DFT code, r²SCAN+rVV10 single point with density of states (44 atoms, 36 k-points, 288-point k-mesh for the density of states): 42 s on 16 vCPUs (AMD EPYC)."]}}